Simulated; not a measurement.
{"formula": "Ir2CrAl", "space_group": "P4/mmm", "property": "plasma frequency and Fermi velocity", "method": {"name": "r²SCAN", "program": "The DFT code and BoltzTraP2 26.3.1", "known_error": "In our tests on 28 metals, its plasma frequencies missed the measured ones by 13% in the median and were mostly too high, most of all in the magnets Fe and FeSn, at 1.7 and 2.6 times the measured."}, "notes": ["BoltzTraP2 interpolated the bands from 180 irreducible k-points. The sums over the Fermi surface are at 300 K, without spin–orbit coupling. The plasma frequency is Drude's, unscreened. All electrons are taken to have one mean free path λ, which isn't calculated. Correlations that make electrons heavier are left out.", "These are the figures of the magnetic order that is given, and can change much with that order.", "The remaining notes are on the crystal's structure and ground state.", "r²SCAN puts the magnetic metals Cr, Fe and Co too low in energy beside many of their compounds, so one that has been made can seem unstable, most of all where that element is among its competing phases.", "r²SCAN can give a metal moments that are too large, or that the real one lacks, and can choose the wrong order."], "values": {"plasma_frequency_eV": 4.29, "rms_fermi_velocity_1e5_m_per_s": 5.56, "resistivity_times_mean_free_path_1e-16_ohm_m2": 16.3, "lowest_plasma_frequency_eV": 3.64, "highest_plasma_frequency_eV": 4.58, "resistivity_times_mean_free_path_along_best_axis_1e-16_ohm_m2": 15.4, "resistivity_times_mean_free_path_along_worst_axis_1e-16_ohm_m2": 18.5}, "structure": {"cell": {"a": 2.847, "c": 6.69}, "sites": [["Ir", "2g", 0, 0, 0.2599], ["Cr", "1c", 0.5, 0.5, 0], ["Al", "1d", 0.5, 0.5, 0.5]], "relaxed_in": "r²SCAN", "starting_structure": "a calculated one from the Alexandria database"}, "ground_state": {"method": "r²SCAN", "program": "dft", "energy_above_hull_meV_per_atom": 18, "magnetic_order": "antiferromagnetic"}, "notes_on_the_results": {"notes": ["The plasma frequency is 4.58 eV in the ab plane and 3.64 along c, with a root mean square of 4.29. On their own k-mesh, these sums have 0.31 states per eV and atom at the Fermi level.", "The resistivity times λ is 15.4 × 10⁻¹⁶ Ω m² in the ab plane and 18.5 along c, with a harmonic mean of 16.3."]}, "run_times": {"this_property": ["r²SCAN single point with band energies, 3 runs (8 atoms, 800 k-points, spin-polarised): from 25 s (bands at 180 k-points) to 38 s (bands at 320 k-points) on 16 vCPUs (Intel Xeon), summing to 89 s.", "BoltzTraP2, band interpolation and Boltzmann transport, 2 runs (8 atoms, 18 bands): 9 s (87 irreducible k-points) and 14 s (180 irreducible k-points) on 4 vCPUs (AMD EPYC).", "Together these used 25 vCPU-minutes."]}}